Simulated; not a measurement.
{"formula": "UMo5O16", "space_group": "P2", "property": "altermagnetism and spin splitting", "method": {"name": "r²SCAN+U (U = 1 eV on uranium and 2.7 eV on Mo)", "program": "dft", "known_error": "Its classing of a given order agreed with a second analysis for all 137 antiferromagnets in our tests, so it is as sure as the calculated order and structure."}, "notes": ["In the calculated order, spins are parallel out to 3.68 Å, and opposed in all of the Mo1–Mo1 pairs at 4.12 Å and in all of the Mo3–Mo3 pairs at 4.12 Å. An element's sites are numbered as they come in the structure. The real crystal's pattern can be another.", "The values leave out spin–orbit coupling.", "The remaining notes are on the crystal's structure and ground state.", "The moments on uranium are the spins alone, without the orbital moment, which opposes the spin and is usually as large or larger. The real moments on uranium, and their order, may be quite different, or they may vanish.", "The gap in r²SCAN+U may be too narrow, but a U on Mo or W can also open a gap in a crystal that is really a metal.", "r²SCAN+U can choose the wrong magnetic order, or give one to a crystal that really has none."], "values": {"is_altermagnet": false, "largest_spin_moment_within_a_sphere_μB": 0.95}, "structure": {"cell": {"a": 7.201, "b": 4.122, "c": 9.889, "beta": 91.48}, "sites": [["U", "1a", 0, 0.002, 0], ["Mo", "1c", 0.5, 0.1079, 0], ["Mo", "2e", 0.2541, 0.1007, 0.3224], ["Mo", "2e", 0.2431, 0.9016, 0.6857], ["O", "1a", 0, 0.5019, 0], ["O", "1c", 0.5, 0.52, 0], ["O", "2e", 0.0062, 1.0015, 0.2472], ["O", "2e", 0.1905, 1.0106, 0.4948], ["O", "2e", 0.2525, 0.5141, 0.3173], ["O", "2e", 0.2407, 0.4908, 0.6813], ["O", "2e", 0.2876, 0.0204, 0.1213], ["O", "2e", 0.2873, -0.0001, 0.8774], ["O", "2e", 0.501, 0.0124, 0.3463]], "relaxed_in": "r²SCAN+U (U = 1 eV on uranium and 2.7 eV on Mo)", "starting_structure": "a measured one from the Crystallography Open Database"}, "ground_state": {"method": "r²SCAN+U", "program": "dft", "energy_above_hull_meV_per_atom": 0, "magnetic_order": "antiferromagnetic"}, "notes_on_the_results": {"notes": ["It isn't an altermagnet, since a translation takes one spin's atoms to the other's, which makes the two spins' bands the same at every k-point. None of the orders that were searched is one."]}}